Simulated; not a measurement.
{"formula": "SrCaCrF7", "space_group": "Pnma", "property": "electric field gradients and quadrupole couplings", "method": {"name": "r²SCAN+U (U = 1 eV on Cr)", "program": "dft", "known_error": "In our tests on 74 crystals, none a known magnet or with a U, 83 quadrupole couplings lay typically 10% from the measured ones, but small ones can be far off, and in four salts with nearly degenerate d orbitals Fe's Mössbauer splittings were mostly 1.6 to 3 times too large."}, "notes": ["The gradients are for atoms at rest. Vzz is the tensor's principal value of largest size. A coupling is the size of eQVzz/h, for the isotope's tabulated quadrupole moment Q (Stone, IAEA, INDC(NDS)-0833, 2021). A site's number counts its element's sites in the structure's order.", "The gradients are those of the magnetic state, whose order, uneven filling of the orbitals or slight distortion can give a site a gradient or an asymmetry that the structure's symmetry forbids. Where it makes a site's atoms differ, the largest is given. An NQR line leaves out the hyperfine field of that order, which would split it.", "The remaining notes are on the crystal's structure and ground state.", "In our tests on five chlorides and bromides, the gap in r²SCAN with a U was up to 1.5 eV too narrow. We have tested no fluoride, whose gap may be several eV too narrow.", "r²SCAN+U can choose the wrong magnetic order, or give one to a crystal that really has none."], "caution": "The crystal's structure or ground state is in some doubt; see the notes after the results.", "structure": {"cell": {"a": 7.936, "b": 7.298, "c": 9.847}, "sites": [["Sr", "4c", 0.1967, 0.25, 0.1087], ["Ca", "4c", 0.3791, 0.25, 0.7562], ["Cr", "4c", 0.1833, 0.25, 0.4445], ["F", "4c", 0.1237, 0.25, 0.8606], ["F", "4c", 0.3927, 0.25, 0.3554], ["F", "4c", 0.4625, 0.25, 0.9769], ["F", "8d", 0.1152, 0.065, 0.3172], ["F", "8d", 0.2396, 0.5769, 0.0775]], "relaxed_in": "r²SCAN+U (U = 1 eV on Cr)", "starting_structure": "a calculated one from the Materials Project"}, "values": {"sites": {"Sr": {"Vzz_1e21_V_per_m2": 6.58, "asymmetry": 0.34, "isotope": "87Sr", "quadrupole_coupling_size_MHz": 48.5, "highest_NQR_line_MHz": 8.01}, "Ca": {"Vzz_1e21_V_per_m2": -2.13, "asymmetry": 0.37, "Vzz_axis": "at 27° to its shortest bond (to F)", "isotope": "43Ca", "quadrupole_coupling_size_MHz": 2.1, "highest_NQR_line_MHz": 0.444}, "Cr": {"Vzz_1e21_V_per_m2": -1.57, "asymmetry": 0.49, "isotope": "53Cr", "quadrupole_coupling_size_MHz": 5.71, "highest_NQR_line_MHz": 2.96}, "F1": {"Vzz_1e21_V_per_m2": -2.05, "asymmetry": 0.38}, "F2": {"Vzz_1e21_V_per_m2": 7.93, "asymmetry": 0.4}, "F3": {"Vzz_1e21_V_per_m2": 7.64, "asymmetry": 0.51}, "F4": {"Vzz_1e21_V_per_m2": 8.63, "asymmetry": 0.24}, "F5": {"Vzz_1e21_V_per_m2": 7.07, "asymmetry": 0.28}}}, "ground_state": {"method": "r²SCAN+U", "program": "dft", "energy_above_hull_meV_per_atom": 1, "magnetic_order": "ferromagnetic", "kind_of_order_is_decided_in_this_method": false}, "notes_on_the_results": {"notes": ["The remaining notes are on the crystal's structure and ground state.", "The magnetic order is undecided, since the lowest states are too close to rank with confidence."]}, "run_times": {"this_property": ["r²SCAN+U single point with electric field gradients (40 atoms, 72 k-points, spin-polarised): 54 s on 16 vCPUs (AMD EPYC)."]}}